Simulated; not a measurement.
{"material": "amorphous Si₈₁Al₁₉ oxide", "family": "silicate glasses and oxynitrides", "design": {"base": "Si", "second": "Al", "second_percent": 19, "third": null, "third_percent": 0, "fourth": null, "fourth_percent": 0, "nitrogen": 0}, "nominal_atomic_percent": {"Al": 6.54, "O": 65.58, "Si": 27.88}, "method": "One cell of this glass, which learned potentials quenched from the melt and DFT then relaxed. One cell's values scatter about the glass's. Springs kept the hot anions from pairing. So fast a quench leaves more disorder than a real glass has, and the composition may really crystallise or unmix. VASP then calculated the cells in r²SCAN+rVV10 at one k-point, without spin. A cell counts as relaxed if no force is over 0.15 eV/Å. A learned potential proposes how the ions follow a strain or a field, and directions in which it slides are pinned. That can leave one cell's modulus a fifth too high. The moduli are Voigt's averages, an upper bound. Neighbours are counted within 1.32 times the cation's usual distance to its three nearest anions, and their means are over the cations. The mean bond length averages each kind of bond's median. The formation energy is from the elements' crystals and molecules, whose runs had their own cutoff and k-meshes, with no correction. The electrons' responses are plain r²SCAN's. The spectrum is of independent electrons on a finer mesh, with the empty bands raised by HSE06's shift. Tauc's line is fitted where α is 30,000 to 200,000 per cm, and no gap is given where it ends well below the cells' lowest transitions. The index is at 633 nm, from ε∞ in a finite field, with that spectrum's dispersion.", "check_against_measurements": {"summary": "Against measurements on dense films and bulk glasses of oxides and oxynitrides, this method's mean error, and its root-mean-square error in a change, were: density 1% low and 5% (45 cases); Young's modulus 18% low and 21% (29 cases); index 1% high and 3% (34 cases); dielectric constant κ 3% low and 37% (76 cases); Tauc gap 13% low and 23% (31 cases, and 1 with no value). Over amorphous materials of all sorts, they were 1% high and 2% for 50 bond lengths, and 1% high and 13% for 53 coordination numbers. No formation energy or thermal conductivity was compared.", "properties": {"density": {"bar": "met", "least_change_taken_as_resolved": "12%"}, "Young's modulus": {"bar": "missed, with an error in a change of 21% (23% among films), against a bar of 11% and 64% for predicting no change", "least_change_taken_as_resolved": "26%"}, "refractive index": {"bar": "missed, with an error in a change of 4.1% among films, against a bar of 3.5% and 19% for predicting no change", "least_change_taken_as_resolved": "7%"}, "dielectric constant κ": {"bar": "missed, with an error in a change of 37% (45% among films), against a bar of 15% and 90% for predicting no change", "least_change_taken_as_resolved": "45%"}, "Tauc gap": {"bar": "missed, with an error in a change of 23%, against a bar of 9% and 39% for predicting no change", "least_change_taken_as_resolved": "26%"}, "mean bond length": {"bar": "missed, with an error in a change of 2.7% among films, against a bar of 2% and 22% for predicting no change", "least_change_taken_as_resolved": "4%"}, "mean coordination number": {"bar": "missed, with an error in a change of 13% (15% among films), against a bar of 10% and 69% for predicting no change", "least_change_taken_as_resolved": "17%"}}}, "atoms_in_the_cell": {"Al": 6, "O": 65, "Si": 28}, "density_g_per_cm3": 2.257, "youngs_modulus_gpa": 72.189, "mean_coordination": 3.941, "mean_bond_length_angstrom": 1.633, "formation_energy_ev_per_atom": -2.997, "static_dielectric_constant": 4.226, "refractive_index": 1.479, "tauc_gap_ev": 7.22, "bulk_modulus_gpa": 41.91, "shear_modulus_gpa": 29.758, "electronic_dielectric_constant": 2.164, "hse06_gap_between_levels_at_gamma_ev": 6.136, "failures": [], "structure_from_the_learned_potential": {"cubic_cell_side_angstrom": 11.369, "positions_angstrom": {"Al": [[6.932, 8.632, 1.95], [1.855, 5.148, 3.587], [3.796, 1.825, 1.436], [2.32, 0.236, 8.346], [11.033, 7.562, 7.647], [1.39, 2.985, 5.69]], "O": [[10.523, 10.349, 9.981], [9.503, 1.49, 9.857], [2.447, 6.116, 4.862], [8.002, 10.755, 10.296], [7.62, 8.57, 6.118], [2.9, 3.112, 6.525], [0.337, 10.414, 1.859], [2.898, 8.626, 5.709], [4.162, 8.585, 8.026], [8.083, 5.982, 8.433], [2.118, 2.022, 1.596], [2.458, 1.831, 8.804], [11.14, 5.995, 8.229], [9.452, 8.139, 7.941], [9.684, 0.312, 0.754], [2.605, 7.76, 10.084], [0.328, 4.156, 6.417], [3.596, 9.609, 0.405], [4.417, 6.221, 9.179], [11.175, 1.463, 2.683], [9.418, 10.85, 3.195], [4.583, 0.635, 0.55], [8.844, 1.682, 4.327], [0.663, 8.775, 8.29], [7.145, 3.283, 2.955], [4.613, 2.728, 2.601], [0.197, 3.901, 1.76], [6.966, 10.477, 7.838], [6.253, 4.671, 7.204], [5.515, 10.262, 10.102], [9.554, 4.046, 3.404], [0.418, 7.394, 5.842], [10.09, 11.04, 5.692], [9.428, 7.255, 4.629], [7.22, 8.344, 3.58], [2.426, 6.778, 7.494], [5.42, 4.256, 4.66], [1.581, 8.138, 1.133], [8.136, 3.291, 8.475], [9.819, 1.654, 7.268], [7.505, 10.996, 5.21], [6.364, 4.639, 9.874], [4.276, 3.605, 8.843], [6.013, 9.896, 1.34], [5.381, 5.199, 2.184], [4.029, 7.1, 0.874], [7.794, 7.564, 0.978], [1.826, 10.624, 9.703], [10.739, 3.532, 8.867], [4.124, 4.603, 11.318], [9.403, 7.07, 10.383], [1.473, 3.381, 3.883], [0.426, 11.313, 7.805], [0.065, 5.827, 3.517], [9.754, 5.804, 1.366], [5.283, 9.767, 5.925], [0.671, 1.425, 5.711], [7.277, 8.363, 9.403], [2.724, 5.208, 2.134], [3.238, 10.898, 7.101], [7.03, 6.239, 5.152], [1.81, 4.354, 8.624], [7.907, 3.815, 5.425], [10.312, 8.319, 1.155], [0.253, 8.372, 3.428]], "Si": [[8.544, 7.406, 9.027], [10.948, 0.707, 6.605], [6.607, 4.763, 5.648], [10.478, 4.881, 2.43], [3.885, 9.511, 6.702], [2.947, 8.162, 0.244], [8.935, 0.101, 4.632], [7.813, 7.6, 4.858], [6.841, 9.976, 6.298], [0.926, 2.604, 2.459], [0.319, 4.533, 8.0], [5.624, 3.856, 3.089], [9.291, 7.184, 0.599], [9.439, 0.051, 10.547], [10.495, 0.094, 2.122], [4.751, 4.776, 9.814], [9.542, 2.514, 8.612], [6.936, 9.947, 9.382], [10.999, 7.25, 4.372], [7.241, 4.625, 8.51], [8.354, 3.167, 4.028], [2.165, 7.217, 5.967], [4.958, 10.469, 0.253], [0.31, 8.807, 1.849], [4.049, 5.53, 1.298], [3.373, 7.346, 8.714], [0.451, 10.142, 9.054], [2.873, 3.218, 8.138]]}}, "structure_relaxed_by_dft": {"cubic_cell_side_angstrom": 11.351, "positions_angstrom": {"Al": [[6.9, 8.632, 1.954], [1.851, 5.138, 3.579], [3.785, 1.828, 1.427], [2.305, 0.242, 8.325], [11.012, 7.553, 7.631], [1.399, 2.986, 5.678]], "O": [[10.525, 10.325, 9.979], [9.476, 1.46, 9.816], [2.442, 6.103, 4.854], [7.997, 10.695, 10.289], [7.607, 8.542, 6.119], [2.909, 3.132, 6.514], [0.352, 10.404, 1.855], [2.886, 8.614, 5.698], [4.149, 8.581, 8.014], [8.086, 5.967, 8.397], [2.111, 2.021, 1.589], [2.427, 1.84, 8.774], [11.112, 5.989, 8.221], [9.438, 8.143, 7.93], [9.669, 0.318, 0.753], [2.601, 7.737, 10.077], [0.339, 4.16, 6.4], [3.576, 9.609, 0.406], [4.426, 6.214, 9.151], [11.151, 1.462, 2.694], [9.406, 10.814, 3.184], [4.574, 0.655, 0.529], [8.845, 1.67, 4.321], [0.671, 8.756, 8.271], [7.14, 3.28, 2.955], [4.6, 2.737, 2.582], [0.193, 3.902, 1.753], [6.954, 10.456, 7.828], [6.229, 4.664, 7.201], [5.497, 10.244, 10.078], [9.548, 4.046, 3.424], [0.415, 7.378, 5.839], [10.091, 11.004, 5.673], [9.407, 7.237, 4.616], [7.193, 8.332, 3.579], [2.421, 6.763, 7.487], [5.402, 4.236, 4.659], [1.577, 8.114, 1.137], [8.123, 3.28, 8.456], [9.801, 1.639, 7.237], [7.5, 10.971, 5.208], [6.37, 4.643, 9.866], [4.273, 3.595, 8.85], [5.996, 9.896, 1.333], [5.386, 5.209, 2.193], [4.037, 7.108, 0.886], [7.77, 7.572, 0.984], [1.844, 10.602, 9.682], [10.73, 3.506, 8.834], [4.127, 4.616, 11.306], [9.376, 7.06, 10.368], [1.468, 3.376, 3.876], [0.432, 11.294, 7.796], [0.072, 5.817, 3.515], [9.72, 5.812, 1.385], [5.272, 9.745, 5.909], [0.692, 1.424, 5.712], [7.238, 8.326, 9.376], [2.727, 5.205, 2.135], [3.224, 10.895, 7.074], [7.014, 6.217, 5.141], [1.811, 4.364, 8.611], [7.892, 3.797, 5.432], [10.291, 8.321, 1.152], [0.255, 8.36, 3.429]], "Si": [[8.526, 7.392, 9.006], [10.941, 0.695, 6.587], [6.59, 4.745, 5.645], [10.454, 4.877, 2.43], [3.872, 9.503, 6.686], [2.943, 8.154, 0.254], [8.927, 0.089, 4.619], [7.793, 7.579, 4.85], [6.831, 9.951, 6.288], [0.917, 2.604, 2.453], [0.317, 4.532, 7.986], [5.619, 3.854, 3.085], [9.266, 7.186, 0.604], [9.424, 0.033, 10.534], [10.482, 0.092, 2.118], [4.757, 4.776, 9.807], [9.523, 2.495, 8.584], [6.916, 9.917, 9.368], [10.979, 7.235, 4.367], [7.234, 4.618, 8.493], [8.348, 3.155, 4.031], [2.157, 7.202, 5.962], [4.939, 10.465, 0.244], [0.311, 8.796, 1.847], [4.054, 5.537, 1.306], [3.37, 7.336, 8.704], [0.462, 10.12, 9.045], [2.875, 3.226, 8.129]]}}, "run_times": ["melt and quench on the learned potential PET-MAD-S 1.6, 2 runs (96 to 99 atoms): 3,146 to 7,463 s each on 4 vCPUs (AMD EPYC, Intel Xeon).", "r²SCAN+rVV10 relaxation in VASP, 6 runs (96 to 104 atoms): 223 to 570 s each on 16 vCPUs (AMD EPYC, Intel Xeon).", "r²SCAN response to a field in VASP, 4 runs (96 to 104 atoms): 794 to 1,587 s each on 16 vCPUs (AMD EPYC, Intel Xeon).", "r²SCAN+rVV10 force constants in VASP, 4 runs (96 to 104 atoms): 397 to 493 s each on 16 vCPUs (AMD EPYC, Intel Xeon).", "r²SCAN+rVV10 elastic constants in VASP, 6 runs (96 to 104 atoms): 778 to 1,236 s each on 16 vCPUs (AMD EPYC, Intel Xeon).", "HSE06 levels in VASP, 4 runs (96 to 104 atoms): 113 to 127 s each on 16 vCPUs (AMD EPYC, Intel Xeon).", "r²SCAN optical spectrum in VASP, 4 runs (96 to 104 atoms): 377 to 621 s each on 16 vCPUs (AMD EPYC, Intel Xeon).", "r²SCAN response to a field in VASP (again, by damped steps, as the Born charges had missed their sum rule), 3 runs (96 to 104 atoms): 963 to 1,888 s each on 16 vCPUs (AMD EPYC, Intel Xeon).", "melt and quench on the learned potential PET-MAD-S 1.6 (with VASP's single points, to correct its pressure), 4 runs (96 to 104 atoms): 5,120 to 9,640 s each on 4 vCPUs (AMD EPYC)."]}